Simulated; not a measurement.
{"formula": "ScNi2", "space_group": "Fd-3m", "property": "relaxed structure and ground state", "method": {"name": "rev-vdW-DF2", "program": "VASP 6.6.1", "in_general": "The crystal is relaxed with density functional theory in VASP, a plane-wave PAW code, using rev-vdW-DF2, a nonlocal van der Waals functional, with spin. DFT starts from a learned potential's guess (PET-MAD or PET-OMat) where that lies near the starting structure, and from the starting structure too where the guess goes far. A few collinear magnetic orders are tried wherever a moment survives, and the relaxation keeps the starting symmetry unless such an order lowers it. All this is at 0 K, for perfectly ordered crystals, without zero-point energy, spin–orbit coupling or a Hubbard U. VASP gives the energies, forces and stresses, and our own optimiser moves the atoms and the cell, with the stress corrected for the finite cutoff."}, "structure": {"origin_choice": 2, "cell": {"a": 6.861}, "sites": [["Sc", "8a", 0.125, 0.125, 0.125], ["Ni", "16d", 0.5, 0.5, 0.5]], "relaxed_in": "rev-vdW-DF2", "starting_structure": "a measured one from the Crystallography Open Database", "before_relaxation": {"space_group": "Fd-3m", "origin_choice": 2, "cell": {"a": 6.906}, "sites": [["Sc", "8a", 0.125, 0.125, 0.125], ["Ni", "16d", 0.5, 0.5, 0.5]]}}, "values": {"volume_Å3_per_atom": 13.46, "density_g_per_cm3": 6.68, "formation_energy_eV_per_atom": -0.555, "band_gap_eV": 0.0, "magnetic_order": "none"}, "measured": ["Measured at an unlisted temperature: a = 6.906 Å (Izvestiya Akademii Nauk SSSR, Metally, page 203, 1984; COD 1522484). The relaxed volume is 1.9% smaller."], "notes_on_the_results": {"notes": ["Relaxed ScNi₂: space group Fd-3m, 6 atoms in the primitive cell, 13.46 Å³ per atom, 6.68 g/cm³", "Neighbours: Sc has 12 Ni at 2.84 Å and 4 Sc at 2.97 Å. Ni has 6 Ni at 2.43 Å and 6 Sc at 2.84 Å [icosahedron].", "Formation energy: −0.555 eV per atom, from hcp Sc (space group P6_3/mmc) and ferromagnetic fcc Ni (space group Fm-3m).", "Magnetism: no moments. No lower state came from starting with parallel spins.", "Band gap (rev-vdW-DF2): none, so it is a metal. The density of states at the Fermi level, averaged over about 0.1 eV, is 0.68 per eV per atom."]}, "run_times": {"this_calculation": ["VASP, rev-vdW-DF2 single point, 5 runs (6 atoms): from 38 s (7×7×7 k-mesh, light settings) to 89 s (4×4×4 k-mesh, spin-polarised, light settings) on 16 vCPUs, summing to 5.0 min.", "The learned potential PET-OMat, finite-difference Hessian to precondition DFT's relaxation (6 atoms): 10 s on 4 vCPUs (AMD EPYC).", "VASP, rev-vdW-DF2 relaxation (6 atoms, 6×6×6 k-mesh, 3 steps): 1.9 min on 16 vCPUs (Intel Xeon).", "VASP, rev-vdW-DF2 single point with band energies (6 atoms, 8×8×8 k-mesh, bands at 68 k-points): 99 s on 16 vCPUs (AMD EPYC).", "Together these used 2.3 vCPU-hours."]}}